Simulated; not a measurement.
{"formula": "Zr2RuPdSb2", "space_group": "I-42d", "property": "band gap under pressure", "method": {"name": "r²SCAN, from cells of slightly less and more volume with the shape and atoms relaxed, at 0 K", "program": "dft", "known_error": "In our tests of r²SCAN on nine mostly stiff crystals without moments, the gap's dE/d ln V was on average 1.0 eV from the measured one and its dE/dP 7 meV per GPa, though a soft crystal's error per GPa can be many times that."}, "notes": ["The slopes leave out spin–orbit coupling, which can change them."], "caution": "The crystal's structure or ground state is in some doubt; see the notes after the results.", "structure": {"cell": {"a": 6.336, "c": 12.638}, "sites": [["Zr", "8d", 0.2443, 0.25, 0.125], ["Ru", "4a", 0, 0, 0], ["Pd", "4b", 0, 0, 0.5], ["Sb", "8d", 0.7559, 0.25, 0.125]], "relaxed_in": "r²SCAN", "starting_structure": "a calculated one from the Open Quantum Materials Database"}, "values": {"gap_slope_with_pressure_meV_per_GPa": 7.7, "gap_slope_with_log_volume_eV": -1.08, "least_direct_gap_slope_with_log_volume_eV": -1.16, "hydrostatic_bulk_modulus_GPa": 140}, "ground_state": {"method": "r²SCAN", "program": "dft", "energy_above_hull_meV_per_atom": 0, "band_gap_eV": 0.97, "band_gap_with_spin_orbit_eV": 0.93, "magnetic_order": "none"}, "notes_on_the_results": {"notes": ["With 2% less and more volume (steps of 0.02 in ln V), and the shape and atoms relaxed, the pressure changes by +2.93 and −2.67 GPa, which is a bulk modulus of 140 GPa. Each 1% of volume changes a by 0.34% and c by 0.32%.", "The r²SCAN gap changes by +21 meV when squeezed and by −22 meV when stretched, so dE/d ln V is −1.08 eV and dE/dP is 7.7 meV per GPa.", "The least direct gap changes by +23 meV when squeezed and by −24 meV when stretched, so its dE/d ln V is −1.16 eV and its dE/dP is 8.3 meV per GPa.", "The remaining notes are on the crystal's structure and ground state.", "Without spin–orbit coupling, a narrow gap in r²SCAN of a compound of Sb, Te, Hg or Tl can be too wide as well as too narrow."]}, "run_times": {"this_property": ["r²SCAN relaxation in a fixed cell, 5 runs (12 atoms, 147 k-points): from 10 s (1 step) to 19 s (3 steps) on 16 vCPUs (AMD EPYC), summing to 76 s.", "r²SCAN single point with band energies, 3 runs (12 atoms, 5×5×5 k-mesh, bands at 34 k-points): 32 to 35 s each on 4 vCPUs (AMD EPYC), summing to 1.7 min.", "Together these used 27 vCPU-minutes."]}}